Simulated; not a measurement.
{"formula": "C28H30N4O2S2", "space_group": "P-1", "property": "band gap", "method": {"name": "HSE06, without phonons or spin–orbit coupling, but for the values that name the coupling", "program": "dft", "known_error": ""}, "notes": ["HSE06's band edges were sought on its k-mesh, at points where the ground state's bands lie at or near their edges, and where its own levels pointed to a narrower gap. So a place that symmetry doesn't fix is usually taken from those bands, and is only rough.", "Coordinates of k are in the reciprocal axes of the conventional cell."], "values": {"band_gap_eV": 1.46, "gap_type": "indirect", "valence_top_at": "zone-boundary point k = (0, 0.5, 0)", "conduction_bottom_at": "zone-boundary point k = (0, 0, 0.5)", "least_direct_gap_eV": 1.68, "least_direct_gap_at": "near k = (0.35, 0.03, −0.59)", "band_gap_with_spin_orbit_eV": 1.46}, "structure": {"cell": {"a": 7.235, "b": 9.109, "c": 9.824, "alpha": 96.84, "beta": 109.46, "gamma": 92.32}, "sites": [["C", "2i", 0.0117, 0.363, 0.1134], ["C", "2i", 0.0498, 0.502, 0.0768], ["C", "2i", 0.0636, 0.1503, 0.2539], ["C", "2i", 0.0699, 0.3042, 0.2508], ["C", "2i", 0.1184, 0.0954, 0.3861], ["C", "2i", 0.1314, 0.401, 0.3829], ["C", "2i", 0.1526, 0.6457, 0.1335], ["C", "2i", 0.1787, 0.1923, 0.5165], ["C", "2i", 0.1844, 0.3449, 0.5144], ["C", "2i", 0.3256, 0.2679, 0.9184], ["C", "2i", 0.398, 0.1, 0.1031], ["C", "2i", 0.409, 0.734, 0.6831], ["C", "2i", 0.4555, 0.6559, 0.8196], ["C", "2i", 0.4623, 0.8988, 0.7436], ["H", "2i", 0.0184, 0.0735, 0.1535], ["H", "2i", 0.1179, 0.9765, 0.3872], ["H", "2i", 0.1393, 0.5198, 0.3814], ["H", "2i", 0.1745, 0.8258, 0.0215], ["H", "2i", 0.2025, 0.1859, 0.859], ["H", "2i", 0.2239, 0.1487, 0.6194], ["H", "2i", 0.2317, 0.4204, 0.6158], ["H", "2i", 0.2557, 0.7104, 0.6129], ["H", "2i", 0.2727, 0.3783, 0.9183], ["H", "2i", 0.3242, 0.6308, 0.8478], ["H", "2i", 0.3351, 0.9535, 0.755], ["H", "2i", 0.4359, 0.2623, 0.8641], ["H", "2i", 0.4731, 0.0369, 0.3186], ["H", "2i", 0.4755, 0.4475, 0.1916], ["H", "2i", 0.4996, 0.3039, 0.3805], ["O", "2i", 0.2937, 0.993, 0.0195], ["N", "2i", 0.1065, 0.7216, 0.0134], ["N", "2i", 0.4081, 0.2368, 0.0661], ["S", "2i", 0.3022, 0.7232, 0.2975]], "relaxed_in": "r²SCAN+rVV10", "starting_structure": "a measured one from the Crystallography Open Database"}, "ground_state": {"method": "r²SCAN+rVV10", "program": "dft", "energy_above_hull_meV_per_atom": 159, "band_gap_eV": 1.06, "magnetic_order": "none"}, "notes_on_the_results": {"notes": ["Spin–orbit coupling doesn't change the gap in r²SCAN on this structure, and so is taken not to change HSE06's.", "The remaining notes are on the crystal's structure and ground state.", "Its volume ends 5% smaller than in the measured structure from which it began. The calculation leaves out thermal and zero-point expansion."]}, "run_times": {"this_property": ["HSE06 single point with band energies (66 atoms, 18 k-points, bands at 7 k-points): 37 s on 32 vCPUs (Intel Xeon).", "r²SCAN single point, 2 runs (66 atoms): 16 s (24 k-points) and 21 s (75 k-points) on 16 vCPUs (Intel Xeon).", "r²SCAN single point with band energies, 2 runs (66 atoms, 24 k-points): 19 s (bands at 37 k-points) and 34 s (bands at 78 k-points) on 16 vCPUs (Intel Xeon).", "r²SCAN+SOC single point with band energies (66 atoms, 24 k-points, with a search for the band edges over many further k-points): 47 s on 16 vCPUs (Intel Xeon).", "Together these used 56 vCPU-minutes.", "Of these, the runs added for a study of the band edges with spin–orbit coupling (methods run: r²SCAN, r²SCAN+SOC) used 37 vCPU-minutes.", "A calculation may also rest on runs that weren't added for it."]}}